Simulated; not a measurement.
{"formula": "K2Te", "space_group": "Fm-3m", "property": "relaxed structure and ground state", "method": {"name": "RPBE", "program": "dft", "in_general": "The crystal is relaxed with density functional theory in a plane-wave PAW code, using RPBE, a GGA functional, with spin. DFT starts from a learned potential's guess (PET-MAD or PET-OMat) where that lies near the starting structure, and from the starting structure too where the guess goes far. A few collinear magnetic orders are tried wherever a moment survives, and the relaxation keeps the starting symmetry unless such an order lowers it. All this is at 0 K, for perfectly ordered crystals, without zero-point energy, spin–orbit coupling, a Hubbard U or long-range dispersion forces.", "caveats": ["Spin–orbit coupling, which is left out, may narrow this gap. In our tests on 257 tellurides, pooled over methods from PBE and r²SCAN to hybrids and G₀W₀, it took 0.2 eV off the gap in the median, and up to 0.6."]}, "values": {"volume_Å3_per_atom": 49.59, "density_g_per_cm3": 2.3, "formation_energy_eV_per_atom": -1.037, "band_gap_eV": 2.22, "least_direct_gap_eV": 2.24, "magnetic_order": "none"}, "structure": {"cell": {"a": 8.411}, "sites": [["K", "8c", 0.25, 0.25, 0.25], ["Te", "4a", 0, 0, 0]], "relaxed_in": "RPBE", "starting_structure": "a measured one from the Crystallography Open Database", "before_relaxation": {"space_group": "Fm-3m", "cell": {"a": 8.152}, "sites": [["K", "8c", 0.25, 0.25, 0.25], ["Te", "4a", 0, 0, 0]]}}, "measured": ["Measured at an unlisted temperature: a = 8.152 Å (Zintl et al., Zeitschrift für Elektrochemie und angewandte physikalische Chemie 40, 588, 1934; COD 1011377). Cells that old were often given in kX units, and so may be 0.2% too short. The relaxed volume is 9.8% larger."], "notes_on_the_results": {"notes": ["Relaxed K₂Te: space group Fm-3m, 3 atoms in the primitive cell, 49.59 Å³ per atom, 2.30 g/cm³", "Neighbours: K has 4 Te at 3.64 Å [KTe₄ tetrahedron]. Te has 8 K at 3.64 Å [TeK₈ cube].", "Formation energy: −1.037 eV per atom, from bcc K (space group Im-3m) and trigonal Te (space group P3_121).", "Magnetism: no moments survive from a start with parallel spins.", "Band gap (RPBE): 2.22 eV, indirect, from L to Γ. The least direct gap is 2.24 eV, at Γ. Spin–orbit coupling, which is left out, may narrow this gap. In our tests on 257 tellurides, pooled over methods from PBE and r²SCAN to hybrids and G₀W₀, it took 0.2 eV off the gap in the median, and up to 0.6."]}, "run_times": {"this_calculation": ["RPBE single point (3 atoms, 4×4×4 k-mesh, spin-polarised): 3 s on 4 vCPUs (AMD EPYC).", "RPBE relaxation, 2 runs (3 atoms): 3 s (4×4×4 k-mesh, 5 steps) and 3 s (7×7×7 k-mesh, 2 steps) on 4 vCPUs (AMD EPYC).", "RPBE single point with band energies, 2 runs (3 atoms, 4×4×4 k-mesh): 3 s (bands at 33 k-points) and 3 s (bands at 16 k-points) on 4 vCPUs (AMD EPYC).", "Together these used 60 vCPU-seconds."]}}